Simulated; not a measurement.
{"formula": "RbAg2TeCl8", "space_group": "P-1", "property": "band gap", "method": {"name": "HSE06, without phonons or spin–orbit coupling, but for the values that name the coupling", "program": "dft", "known_error": "We have no test on such magnets, and in our tests on 44 magnetic insulators of 3d metals HSE06 missed the measured gap by 0.7 eV on average."}, "notes": ["Whether the gap is direct is judged in the zone of the magnetic cell, which is twice as large as the crystal's primitive cell and folds its bands.", "That is with the moments along c, and is only an estimate, since a magnet's band edges may be other states in the two methods.", "The remaining notes are on the crystal's structure and ground state.", "r²SCAN+rVV10 can choose the wrong magnetic order, or give one to a crystal that really has none."], "caution": "The crystal's structure or ground state is in some doubt; see the notes after the results.", "values": {"band_gap_eV": 0.24, "gap_type": "direct", "least_direct_gap_eV": 0.24, "band_gap_with_spin_orbit_eV": 0.25, "sizes_of_the_largest_moments_within_atomic_spheres_μB": {"Ag": 0.17, "Cl": 0.14}}, "structure": {"cell": {"a": 6.374, "b": 6.469, "c": 8.701, "alpha": 66.41, "beta": 79.39, "gamma": 80.83}, "sites": [["Rb", "1a", 0, 0, 0], ["Ag", "2i", 0.4169, 0.463, 0.2235], ["Te", "1b", 0, 0, 0.5], ["Cl", "2i", 0.0804, 0.6666, 0.7714], ["Cl", "2i", 0.2426, 0.7761, 0.34], ["Cl", "2i", 0.3041, 0.1966, 0.5211], ["Cl", "2i", 0.5156, 0.7768, 0.9559]], "relaxed_in": "r²SCAN+rVV10", "starting_structure": "a calculated one from the Alexandria database"}, "ground_state": {"method": "r²SCAN+rVV10", "program": "dft", "energy_above_hull_meV_per_atom": 80, "band_gap_eV": 0.15, "band_gap_with_spin_orbit_eV": 0.15, "magnetic_order": "antiferromagnetic"}, "notes_on_the_results": {"notes": ["The gap with spin–orbit coupling is HSE06's, plus the 0.01 eV that the coupling adds to the gap in r²SCAN+rVV10 on this structure.", "The coupling changes the ground state's gap by at most a third, and on average narrows its direct gaps by under a third of the least one, so the bands are taken not to be inverted by it.", "The remaining notes are on the crystal's structure and ground state.", "The crystal's relaxation moved far from the starting structure."]}, "run_times": {"this_property": ["HSE06 single point with band energies, 3 runs (24 atoms, 18 k-points, spin-polarised): from 65 s (bands at 7 k-points) to 2.2 min (bands at 11 k-points) on 32 vCPUs (Intel Xeon), summing to 4.8 min.", "PBEsol+U single point (24 atoms, 6 k-points, spin-polarised): 24 s on 4 vCPUs (Intel Xeon).", "HSE06 single point (24 atoms, 18 k-points, spin-polarised): 53 s on 32 vCPUs (Intel Xeon).", "Together these used 3.1 vCPU-hours."]}}